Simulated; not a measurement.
{"formula": "CaLa", "space_group": "Pmmn", "property": "electric field gradients and quadrupole couplings", "method": {"name": "r²SCAN", "program": "dft", "known_error": "In our tests on 74 crystals, none a known magnet or with a U, 83 quadrupole couplings lay typically 10% from the measured ones, but small ones can be far off, and in four salts with nearly degenerate d orbitals Fe's Mössbauer splittings were mostly 1.6 to 3 times too large."}, "notes": ["The gradients are for atoms at rest. Vzz is the tensor's principal value of largest size. A coupling is the size of eQVzz/h, for the isotope's tabulated quadrupole moment Q (Stone, IAEA, INDC(NDS)-0833, 2021).", "The gradients are those of the magnetic state, whose order, uneven filling of the orbitals or slight distortion can give a site a gradient or an asymmetry that the structure's symmetry forbids. Where it makes a site's atoms differ, the largest is given. An NQR line leaves out the hyperfine field of that order, which would split it.", "The remaining notes are on the crystal's structure and ground state.", "r²SCAN can give a metal moments that are too large, or that the real one lacks, and can choose the wrong order."], "caution": "Some of these results are doubtful; see the notes after them.", "structure": {"origin_choice": 2, "cell": {"a": 3.761, "b": 6.138, "c": 6.958}, "sites": [["Ca", "2a", 0.25, 0.25, 0.0894], ["La", "2b", 0.25, 0.75, 0.4228]], "relaxed_in": "r²SCAN", "starting_structure": "a calculated one from the Alexandria database"}, "values": {"sites": {"Ca": {"Vzz_1e21_V_per_m2": -0.93, "asymmetry": 0.51, "isotope": "43Ca", "quadrupole_coupling_size_MHz": 0.915, "highest_NQR_line_MHz": 0.191}, "La": {"Vzz_1e21_V_per_m2": -8.56, "asymmetry": 0.14, "Vzz_axis": "at 77° to its shortest bond (to La)", "isotope": "139La", "quadrupole_coupling_size_MHz": 42.6, "highest_NQR_line_MHz": 9.11}}}, "ground_state": {"method": "r²SCAN", "program": "dft", "energy_above_hull_meV_per_atom": 28, "magnetic_order": "antiferromagnetic"}, "notes_on_the_results": {"notes": ["At Ca, a coarser mesh of k-points may change the gradient by up to a quarter, or by 0.04 × 10²¹ V/m² where it is small.", "The remaining notes are on the crystal's structure and ground state.", "Another structure of this formula, one from Alexandria in space group P4/nmm, lies 13 meV per atom below the crystal.", "In its magnetic order, a distortion strains the crystal by up to 0.4% and shifts atoms by up to 0.02 Å, which is averaged out in the structure that is given."]}, "run_times": {"this_property": ["r²SCAN single point with electric field gradients, 2 runs (8 atoms, spin-polarised): 9.5 min (616 k-points) and 19 min (1,260 k-points) on 16 vCPUs (Intel Xeon)."]}}